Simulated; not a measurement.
{"formula": "Ag2HfAs2O6", "space_group": "C2/m", "property": "band gap under pressure", "method": {"name": "r²SCAN, from cells of slightly less and more volume with the shape and atoms relaxed, at 0 K", "program": "dft", "known_error": "In our tests of r²SCAN on nine mostly stiff crystals without moments, the gap's dE/d ln V was on average 1.0 eV from the measured one and its dE/dP 7 meV per GPa, though a soft crystal's error per GPa can be many times that."}, "notes": ["The slopes leave out spin–orbit coupling, which can change them.", "The remaining notes are on the crystal's structure and ground state.", "r²SCAN puts Cu's and Ag's filled d levels too high, so such a compound's gap is typically 0.8 to 1.5 eV too narrow, and can close."], "caution": "Some of these results are doubtful; see the notes after them.", "values": {"gap_slope_with_pressure_meV_per_GPa": null, "gap_slope_with_log_volume_eV": null, "least_direct_gap_slope_with_log_volume_eV": null, "hydrostatic_bulk_modulus_GPa": 35.6}, "structure": {"cell": {"a": 8.854, "b": 5.564, "c": 7.805, "beta": 104.88}, "sites": [["Ag", "4i", 0.145, 0, 0.4461], ["Hf", "2a", 0, 0, 0], ["As", "4i", 0.2889, 0, 0.758], ["O", "4i", 0.206, 0, 0.9308], ["O", "8j", 0.0846, 0.2543, 0.2004]], "relaxed_in": "r²SCAN", "starting_structure": "a calculated one from the Alexandria database"}, "ground_state": {"method": "r²SCAN", "program": "dft", "energy_above_hull_meV_per_atom": 84, "band_gap_eV": 2.28, "band_gap_with_spin_orbit_eV": 2.27, "magnetic_order": "none"}, "notes_on_the_results": {"notes": ["With 2% less and more volume (steps of 0.02 in ln V), and the shape and atoms relaxed, the pressure changes by +0.65 and −0.78 GPa, which is a bulk modulus of 35.6 GPa. Each 1% of volume changes a by 0.69%, b by −0.01% and c by 0.58%, and the angles too.", "The r²SCAN gap changes by +14 meV when squeezed and by −5 meV when stretched. Those make no single slope. The squeezed side alone gives a dE/d ln V of −0.71 eV and the stretched side −0.24, and neither counts as a result.", "The least direct gap changes by +37 meV when squeezed and by −53 meV when stretched. Those make no single slope. The squeezed side alone gives a dE/d ln V of −1.84 eV and the stretched side −2.65, and neither counts as a result."]}, "run_times": {"this_property": ["r²SCAN relaxation in a fixed cell, 9 runs (11 atoms, 196 k-points): from 13 s (4 steps) to 20 s (5 steps) on 16 vCPUs (AMD EPYC), summing to 2.3 min.", "r²SCAN single point with band energies, 3 runs (11 atoms, 48 k-points, bands at 56 k-points): 14 to 15 s each on 4 vCPUs (AMD EPYC), summing to 43 s.", "Together these used 40 vCPU-minutes."]}}